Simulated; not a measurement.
{"formula": "NaLiCuF4", "space_group": "Imma", "property": "magnetic ordering temperature, exchange couplings and magnons", "method": {"name": "r²SCAN+U (U = 3 eV on Cu) fit to collinear orders' energies, with a classical Monte Carlo", "program": "The DFT code and UppASD 6.0.2", "known_error": "Our tests had too few crystals with such spins to give its error."}, "notes": ["These values belong to the calculated collinear order, which may well not be the real one, and another order would have others.", "The couplings are from the energies of collinear orders, with the relaxed crystal held. 15 runs were made, in cells of up to 28 atoms. The k-meshes have 32 to 64 points.", "The Curie–Weiss temperature is much rougher than an ordering temperature, and can have the wrong sign where couplings compete.", "With the same couplings, quantum spins S would have mean-field and Curie–Weiss temperatures (S + 1)/S times as large as these classical ones.", "With a U the couplings and magnons may still be too strong. Classical spins order too low, which can hide that in the temperature.", "The remaining notes are on the crystal's structure and ground state.", "In our tests on five chlorides and bromides, the gap in r²SCAN with a U was up to 1.5 eV too narrow. We have tested no fluoride, whose gap may be several eV too narrow.", "r²SCAN+U can choose the wrong magnetic order, or give one to a crystal that really has none."], "caution": "The crystal's structure or ground state is in some doubt; see the notes after the results.", "structure": {"cell": {"a": 6.756, "b": 6.642, "c": 6.978}, "sites": [["Na", "4e", 0, 0.25, 0.6063], ["Li", "4c", 0.25, 0.25, 0.25], ["Cu", "4a", 0, 0, 0], ["F", "8h", 0, 0.052, 0.2654], ["F", "8i", 0.1927, 0.25, 0.9804]], "relaxed_in": "r²SCAN+U (U = 3 eV on Cu)", "starting_structure": "a calculated one from the Alexandria database"}, "values": {"neel_temperature_K": null}, "ground_state": {"method": "r²SCAN+U", "program": "dft", "energy_above_hull_meV_per_atom": 43, "magnetic_order": "antiferromagnetic", "kind_of_order_is_decided_in_this_method": false}, "notes_on_the_results": {"notes": ["Without a U, this fit gave KCuF₃ five times its measured temperature, so with spins on Cu none of the figures below is given as a value.", "They are fitted to E = −Σ J e·e over pairs of unit vectors, so a positive J favours parallel spins. There are 7 couplings, out to 7.0 Å, which take in those of longer bonds. The fit misses the energies by 0.00 meV per spin, where those energies span 0.45 meV per spin. The spins are Cu 1.0 μB, by the orders' net moments.", "The chief couplings in meV, each with the first atom's number of such neighbours and how their spins lie: Cu–Cu −0.06 (2 at 3.32 Å, opposed), 0.00 (4 at 4.86 Å, parallel), −0.07 (4 at 5.88 Å, opposed), −0.01 (4 at 5.88 Å, opposed), 0.00 (2 at 6.64 Å, parallel), 0.00 (2 at 6.76 Å, parallel), −0.04 (2 at 6.98 Å, parallel).", "All of one atom's couplings add up to: Cu +0.34 meV. In such a sum each counts as positive where it favours this order. In the model, parallel spins lie 0.45 meV per spin above this order, with the structure held.", "Cooled in UppASD, the model ends in a spiral or canted state, under 0.01 meV per spin below this order. That gain is only 0.6% of the cooled state's energy. In that state the Cu–Cu pairs at 5.88 Å that are opposed in this order have a mean cosine of −0.90, and the Cu–Cu pairs at 6.98 Å that are parallel in this order have a mean cosine of +0.62. That is so near to this order that it counts as the same.", "In a classical Monte Carlo (UppASD) it orders at 0.73 K, against 1.3 K in mean field. The Curie–Weiss temperature is −2.2 K for these classical spins.", "Since this order isn't stable in the model, it has no magnons.", "The remaining notes are on the crystal's structure and ground state.", "The magnetic order is undecided, since the lowest states are too close to rank with confidence.", "The gap depends on the order: in r²SCAN+U and on the same k-points, another state, with a net moment of 1.0 μB per formula unit, has a gap that is 0.42 eV narrower."]}, "run_times": {"this_property": ["r²SCAN+U single point, 5 runs (spin-polarised): from 30 s (14 atoms, 4×4×4 k-mesh) to 65 s (28 atoms, 36 k-points) on 4 vCPUs (Intel Xeon), summing to 3.8 min.", "r²SCAN+U single point, 10 runs (28 atoms, 32 k-points, spin-polarised): 6 to 18 s each on 16 vCPUs, summing to 1.9 min.", "UppASD, classical Heisenberg Monte Carlo temperature scan with the model's ground state (4 spins and 40 couplings per cell, supercells of some thousands of spins): 33 s on 16 vCPUs (Intel Xeon).", "Together these used 54 vCPU-minutes."]}}